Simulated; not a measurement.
{"formula": "NiFeO3", "space_group": "R3", "property": "magnetic ground state among collinear orders", "method": {"name": "r²SCAN+U (U = 2.4 eV on Ni and 2.5 eV on Fe)", "program": "dft", "known_error": "On oxides and halides with a U in our tests, it told rightly whether a magnet has a net moment or is an antiferromagnet in 158 of 184, missed measured ordered moments by 0.3 μB on average, and gave an order to 10 of 11 that really have none. Its competing phases and elements may have used one too. Put on one zero, their energies agreed within 0.13 meV per atom in nine of ten, but about one magnetic run in fifty ended in another state."}, "notes": ["The moments are spins alone, and a site's is that within a sphere whose radius is about 0.4 of its atom's shortest bond.", "A label such as Ni1 counts that element's sites, in the structure's order.", "In our tests on oxides, the gap in r²SCAN with a U missed measured ones by 0.5 eV on average, and was about as often too wide as too narrow."], "caution": "Some of these results are doubtful; see the notes after them.", "values": {"magnetic_order": "ferrimagnetic", "kind_of_order_is_decided_in_this_method": false, "net_moment_μB_per_formula_unit": 2.0, "magnetisation_T": 0.48, "site_moments_μB": {"Ni1": -1.64, "Ni2": -1.65, "Fe1": 3.85, "Fe2": 2.86}, "list_of_orders": [{"order": "spins opposed in all of the Fe2–Ni1 pairs at 2.72 Å, none of the Fe1–Ni2 pairs at 2.77 Å, all of the Ni1–Ni2 pairs at 2.93 Å, none of the Fe2–Ni2 pairs at 3.66 Å and none at 3.67 Å", "energy_meV_per_magnetic_atom": -58}, {"order": "spins opposed in none of the Fe2–Ni1 pairs at 2.72 Å, all of the Fe1–Ni2 pairs at 2.77 Å, none of the Ni1–Ni2 pairs at 2.93 Å, none of the Fe2–Ni2 pairs at 3.66 Å and none at 3.67 Å", "energy_meV_per_magnetic_atom": -50}, {"order": "the ground state's order (spins opposed in all of the Fe2–Ni1 pairs at 2.72 Å, all of the Fe1–Ni2 pairs at 2.77 Å, none of the Ni1–Ni2 pairs at 2.93 Å, all of the Fe2–Ni2 pairs at 3.66 Å and all at 3.67 Å)", "energy_meV_per_magnetic_atom": -47}, {"order": "parallel spins", "energy_meV_per_magnetic_atom": 0}]}, "structure": {"cell": {"a": 4.979, "c": 13.539}, "sites": [["Ni", "3a", 0, 0, 0], ["Ni", "3a", 0, 0, 0.2924], ["Fe", "3a", 0, 0, 0.5001], ["Fe", "3a", 0, 0, 0.7983], ["O", "9b", -0.002, 0.7036, 0.893], ["O", "9b", 0.0065, 0.367, 0.0662]], "relaxed_in": "r²SCAN+U (U = 2.4 eV on Ni and 2.5 eV on Fe)", "starting_structure": "a calculated one from the Materials Project"}, "ground_state": {"method": "r²SCAN+U", "program": "dft", "energy_above_hull_meV_per_atom": 93}, "notes_on_the_results": {"notes": ["By their coarse meshes of k-points, the list's energies can be several meV off.", "The magnetic order is undecided, since the runs disagree on how the lowest states rank. One of them has a net moment of 1.0 μB per formula unit, and the values are for another. Spins are opposed in all of the Fe2–Ni1 pairs at 2.73 Å and in all of the Fe1–Ni2 pairs at 2.81 Å.", "This is the lowest state found from 33 collinear starts. The list's distances and energies, per Ni or Fe atom, are from rougher runs with fewer k-points, on the structure relaxed from parallel spins. With the two compared states relaxed and with the full k-points, this state lies 74 meV per Ni or Fe atom below parallel spins. The order that is lowest in the list ends 14.3 meV per Ni or Fe atom above this one. The list leaves out further states, from −36 up. In the list, the state at 0 is a metal."]}}